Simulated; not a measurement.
{"formula": "C16H14CoN2O5", "space_group": "P-1", "property": "relaxed structure and formation energy", "method": {"name": "r²SCAN+rVV10", "program": "dft", "known_error": "On molecular and organic crystals with hydrogen in our tests, none with a Hubbard U, it put 14 formation energies 0.1 eV per atom below their measured enthalpies, and made volumes 5% too small, on average. Its competing phases and elements may have used any of our builds. Put on one zero, their energies agreed within 0.13 meV per atom in nine of ten, but about one magnetic run in fifty ended in another state."}, "notes": ["The hull is built from a list of measured and predicted phases of these elements, in the same method. Most of those were relaxed by a learned potential and then loosely by DFT, which in a few left the potential's cell as it was.", "In our tests the cohesive energies of 22 transition metals missed by 0.4 eV per atom on average, and a compound carries its elements' errors in proportion.", "The formation energy leaves out zero-point energy, which matters with so much hydrogen.", "An organic compound can lie far above the hull and still keep, since its bonds change only over high barriers.", "The groups are judged by their atoms' distances, and leave out bonds to metals.", "A label such as N1 counts that element's sites, in the structure's order.", "The formation energy is relative to N₂ molecules, H₂ molecules, ferromagnetic fcc Co (lower in r²SCAN+rVV10 than its usual form), graphite and O₂ molecules.", "Our list of phases has no other structure of this formula, so none was compared.", "Without a U, the gap in r²SCAN+rVV10 of a compound with moments on an open d shell can be several times too narrow.", "r²SCAN+rVV10 can choose the wrong magnetic order, or give one to a crystal that really has none."], "caution": "Some of these results are doubtful; see the notes after them.", "structure": {"cell": {"a": 7.391, "b": 10.174, "c": 10.158, "alpha": 97.11, "beta": 106.31, "gamma": 100.75}, "sites": [["N", "2i", 0.0169, 0.3139, 0.1402], ["N", "2i", 0.3935, 0.3935, 0.2798], ["H", "2i", 0.0176, 0.238, 0.801], ["H", "2i", 0.0875, 0.0955, 0.589], ["H", "2i", 0.1762, 0.0991, 0.9536], ["H", "2i", 0.1688, 0.4094, 0.5323], ["H", "2i", 0.2043, 0.8756, 0.5368], ["H", "2i", 0.2257, 0.8381, 0.9655], ["H", "2i", 0.2612, 0.1265, 0.756], ["H", "2i", 0.3098, 0.4292, 0.9316], ["H", "2i", 0.3272, 0.8352, 0.3346], ["H", "2i", 0.3612, 0.0274, 0.5395], ["H", "2i", 0.3434, 0.6521, 0.6401], ["H", "2i", 0.3875, 0.1146, 0.0589], ["H", "2i", 0.3529, 0.2303, 0.5535], ["H", "2i", 0.4453, 0.6823, 0.0147], ["Co", "2i", 0.2172, 0.1979, 0.2123], ["C", "2i", 0.0218, 0.4533, 0.8343], ["C", "2i", 0.028, 0.9535, 0.7146], ["C", "2i", 0.0687, 0.6872, 0.2201], ["C", "2i", 0.0908, 0.4491, 0.1877], ["C", "2i", 0.1709, 0.0467, 0.6677], ["C", "2i", 0.1701, 0.7291, 0.9304], ["C", "2i", 0.2196, 0.5018, 0.9109], ["C", "2i", 0.2606, 0.7279, 0.2944], ["C", "2i", 0.2929, 0.4919, 0.2631], ["C", "2i", 0.2935, 0.6397, 0.9581], ["C", "2i", 0.295, 0.9706, 0.6054], ["C", "2i", 0.3216, 0.4347, 0.5913], ["C", "2i", 0.3781, 0.6312, 0.3181], ["C", "2i", 0.4184, 0.57, 0.6508], ["C", "2i", 0.4236, 0.3342, 0.605], ["C", "2i", 0.451, 0.9318, 0.7161], ["O", "2i", 0.0079, 0.0082, 0.1729], ["O", "2i", 0.0613, 0.1618, 0.3591], ["O", "2i", 0.2843, 0.1652, 0.0262], ["O", "2i", 0.4226, 0.1147, 0.3265], ["O", "2i", 0.4452, 0.9454, 0.8388]], "relaxed_in": "r²SCAN+rVV10", "before_relaxation": {"source": "a measured one from the Crystallography Open Database", "space_group": "P-1", "cell": {"a": 7.522, "b": 10.302, "c": 10.521, "alpha": 97.62, "beta": 106.79, "gamma": 100.58}, "sites": [["N", "2i", 0.0138, 0.3097, 0.1391], ["N", "2i", 0.3857, 0.3924, 0.2816], ["H", "2i", 0.0094, 0.2562, 0.7967], ["H", "2i", 0.1022, 0.0876, 0.6019], ["H", "2i", 0.192, 0.113, 0.968], ["H", "2i", 0.2052, 0.412, 0.5485], ["H", "2i", 0.2123, 0.8849, 0.5483], ["H", "2i", 0.2219, 0.8238, 0.9649], ["H", "2i", 0.252, 0.1111, 0.7466], ["H", "2i", 0.2977, 0.4499, 0.9317], ["H", "2i", 0.3046, 0.8121, 0.3255], ["H", "2i", 0.3511, 0.0222, 0.558], ["H", "2i", 0.3568, 0.6333, 0.6395], ["H", "2i", 0.358, 0.11, 0.056], ["H", "2i", 0.3757, 0.2484, 0.5694], ["H", "2i", 0.42, 0.677, 0.0109], ["Co", "2i", 0.2153, 0.1917, 0.2123], ["C", "2i", 0.0257, 0.4599, 0.8357], ["C", "2i", 0.0266, 0.9513, 0.7128], ["C", "2i", 0.0633, 0.68, 0.2185], ["C", "2i", 0.085, 0.4442, 0.1867], ["C", "2i", 0.1699, 0.0425, 0.6691], ["C", "2i", 0.1709, 0.7319, 0.9323], ["C", "2i", 0.2189, 0.5094, 0.9129], ["C", "2i", 0.2506, 0.7208, 0.2911], ["C", "2i", 0.2849, 0.4887, 0.2625], ["C", "2i", 0.2916, 0.644, 0.9604], ["C", "2i", 0.2931, 0.9669, 0.6098], ["C", "2i", 0.3356, 0.4352, 0.5951], ["C", "2i", 0.3673, 0.6265, 0.3162], ["C", "2i", 0.4278, 0.5682, 0.6503], ["C", "2i", 0.4362, 0.3379, 0.609], ["C", "2i", 0.4493, 0.9309, 0.7174], ["O", "2i", 0.0028, 0.0091, 0.1769], ["O", "2i", 0.0652, 0.1603, 0.3607], ["O", "2i", 0.2796, 0.1604, 0.0323], ["O", "2i", 0.4289, 0.1171, 0.3238], ["O", "2i", 0.4484, 0.9474, 0.8355]]}}, "values": {"formation_energy_eV_per_atom": -0.33, "energy_above_hull_meV_per_atom": 154, "cohesive_energy_eV_per_atom": 5.2, "band_gap_eV": 1.6, "gap_is_direct": true, "least_direct_gap_eV": 1.6, "density_g_per_cm3": 1.75, "volume_Å3_per_atom": 9.31, "magnetic_order": "antiferromagnetic", "kind_of_order_is_decided_in_this_method": false, "net_moment_μB_per_formula_unit": 0.0, "covalent_groups_of_non_metals_per_formula_unit": {"C12H8N2": 1, "C4H4O4": 1, "H2O": 1}, "dimensions_of_bonding": 1, "is_polar": false, "nearest_neighbours_Å": {"H–O": 0.99, "H–C": 1.08, "C–O": 1.25, "N–C": 1.33, "C–C": 1.36, "Co–O": 2.03}, "neighbours": {"N1 and N2": "2 C at 1.33 to 1.35 Å (118 to 119° apart) and 1 Co at 2.08 to 2.09 Å", "H1, H2, H4, H5, H6, H7, H8, H9, H10, H11, H13 and H14": "1 C at 1.08 to 1.10 Å", "H3 and H12": "1 O at 0.99 to 1.00 Å, facing 1 O at 1.64 to 1.68 Å (O–H···O 162 to 178°)", "Co": "4 O (1 at 2.03, 1 at 2.09 and 2 at 2.15 Å) and 2 N at 2.08 and 2.09 Å [CoO₄N₂ octahedron, angles 61 to 108°]", "C1 and C13": "3 C at 1.41 to 1.43 Å", "C2 and C16": "2 O at 1.25 to 1.28 Å (119 to 125° apart) and 1 C at 1.50 to 1.52 Å", "C3, C7, C8, C10, C12 and C15": "1 H at 1.08 to 1.09 Å and 2 C at 1.36 to 1.43 Å (C–C–C 119 to 121°)", "C4 and C9": "1 N at 1.35 Å and 2 C at 1.41 to 1.43 Å", "C5 and C11": "2 H at 1.09 to 1.10 Å (105 to 108° apart) and 2 C at 1.50 to 1.52 Å (C–C–C 112°)", "C6 and C14": "1 H at 1.08 to 1.09 Å, 1 N at 1.33 Å and 1 C at 1.40 Å (N–C–C 122 to 123°)", "O1, O2 and O4": "1 C at 1.26 to 1.28 Å and 1 Co at 2.03 to 2.15 Å (C–O–Co 90 to 126°)", "O3": "2 H at 0.99 and 1.00 Å (106° apart) and 1 Co at 2.09 Å", "O5": "1 C at 1.25 Å"}, "lowest_mixture_of_other_formulas": [{"formula": "C", "share_of_atoms": 0.408}, {"formula": "(NH4)2CO3·H2O", "space_group": "Pnma", "share_of_atoms": 0.224, "formation_energy_eV_per_atom": -0.855, "structure_is_from": "OQMD"}, {"formula": "NH3·H2O", "space_group": "Pbca", "share_of_atoms": 0.184, "formation_energy_eV_per_atom": -0.675}, {"formula": "H2O", "space_group": "R-3", "share_of_atoms": 0.158, "formation_energy_eV_per_atom": -1.067, "structure_is_from": "the Materials Project"}, {"formula": "Co", "share_of_atoms": 0.026}], "energy_above_that_mixture_meV_per_atom": 154}, "measured": ["Measured at an unlisted temperature: a = 7.522 Å, b = 10.302 Å, c = 10.521 Å, α = 97.62°, β = 106.79° and γ = 100.58° (Zhou et al., Crystal Growth & Design, 2005; COD 4505172). The relaxed volume is 5.9% smaller. In the measured cell, the relaxed fractional coordinates put every atom but H within 0.10 Å of its measured place, and every H within 0.28 Å. A measured place of H is often rough, above all where it was found with X-rays, which hardly see H and put it too near the atom that it is bonded to."], "notes_on_the_results": {"notes": ["DFT reaches this structure both by itself and after a learned potential has taken the relaxation's first steps. No distortion of lower symmetry was looked for, except any that an order of spins or orbitals brings, so the crystal may be unstable against one.", "The lowest orders that were compared lie within 1 meV per magnetic atom of each other, so in this method the crystal would order only below about 10 K, if at all, unless other pairs of spins couple more strongly.", "Its volume ends 6% smaller than in the measured structure from which it began. The calculation leaves out thermal and zero-point expansion.", "The strongest bonds, judged by their lengths, form chains, and the shortest contact between those is H–O at 1.68 Å. Between atoms other than H it is O–O at 2.67 Å.", "The magnetic order is undecided, since the lowest states are too close to rank with confidence.", "The band gap is direct, at the zone-boundary point k = (0, 0.5, 0). The valence bands are as high at the zone-boundary point k = (0, 0, 0.5), to within 0.01 eV. Here k is in the reciprocal axes of the conventional cell."]}, "run_times": {"relaxation_and_ground_state": ["The learned potential PET-OMat, first guess at the structure, which DFT may not use (76 atoms): 39 s on 4 vCPUs (AMD EPYC).", "r²SCAN+rVV10 single point, 24 runs: from 7 s (76 atoms, 12 k-points, light settings) to 29 s (152 atoms, 6 k-points, spin-polarised, light settings) on 16 vCPUs (AMD EPYC), summing to 7.9 min.", "r²SCAN+rVV10 relaxation, 8 runs (76 atoms): from 32 s (60 k-points, 2 steps) to 88 s (60 k-points, spin-polarised, 2 steps) on 16 vCPUs (AMD EPYC), summing to 7.8 min.", "r²SCAN+rVV10 single point with band energies, 2 runs (76 atoms, 60 k-points, spin-polarised): 3.8 min (bands at 59 k-points) and 5.8 min (bands at 96 k-points) on 16 vCPUs (AMD EPYC).", "Together these used 6.8 vCPU-hours."]}}